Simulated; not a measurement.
{"formula": "Ca2Cu3AuSn4", "space_group": "P-4m2", "property": "relaxed structure and formation energy", "method": {"name": "r²SCAN", "program": "dft", "known_error": "On alloys and other crystals with few anions or none in our tests, it missed measured formation enthalpies by 0.05 eV per atom and volumes by 1.5% on average. Its competing phases and elements may have used any of our builds. Put on one zero, their energies agreed within 0.13 meV per atom in nine of ten, but about one magnetic run in fifty ended in another state."}, "notes": ["A learned potential took the relaxation's first steps, and DFT finished it. No distortion of lower symmetry was looked for, except any that an order of spins or orbitals brings, so the crystal may be unstable against one.", "The values with spin–orbit coupling rest on a further run, with no atom moved. All the others leave it out.", "The hull is built from a list of measured and predicted phases of these elements, in the same method. Most of those were relaxed by a learned potential and then loosely by DFT, which in a few left the potential's cell as it was.", "In our tests the cohesive energies of 22 transition metals missed by 0.4 eV per atom on average, and a compound carries its elements' errors in proportion.", "The states at the Fermi level are averaged over about 0.1 eV.", "A label such as Cu1 counts that element's sites, in the structure's order.", "The formation energy is relative to fcc Ca, fcc Cu, fcc Au and grey Sn.", "Our list of phases has no other structure of this formula, so none was compared.", "r²SCAN puts grey tin, the reference for Sn, about 0.1 eV per atom too far below white tin, the metal (against the real difference in Mehl et al., arXiv:2010.07168). So a metal's formation energy can be about 0.1 eV too high for each Sn atom, as our fit to measured intermetallics also finds, with a wide scatter. That changes its energy above the hull only where elemental Sn is a competing phase."], "values": {"formation_energy_eV_per_atom": -0.351, "energy_above_hull_meV_per_atom": 59, "cohesive_energy_eV_per_atom": 3.58, "band_gap_eV": 0.0, "states_at_fermi_level_per_eV_per_atom": 0.35, "unenhanced_sommerfeld_coefficient_mJ_per_K2_per_mol_of_atoms": 0.82, "density_g_per_cm3": 7.19, "volume_Å3_per_atom": 21.78, "magnetic_order": "none", "formation_energy_with_spin_orbit_eV_per_atom": -0.355, "band_gap_with_spin_orbit_eV": 0.0, "states_at_fermi_level_with_spin_orbit_per_eV_per_atom": 0.35, "dimensions_of_bonding": 3, "is_polar": false, "nearest_neighbours_Å": {"Cu–Sn": 2.51, "Au–Sn": 2.69, "Ca–Sn": 3.35}, "neighbours": {"Ca": "8 Sn (4 at 3.35 and 4 at 3.61 Å), 6 Cu (2 at 3.43 and 4 at 3.46 Å) and 2 Au at 3.43 Å [1 more Sn at 4.10 Å]", "Cu1": "4 Sn at 2.69 Å, 4 Au at 3.16 Å and 4 Ca at 3.43 Å", "Cu2": "5 Sn (1 at 2.51 and 4 at 2.66 Å) and 4 Ca at 3.46 Å", "Au": "4 Sn at 2.69 Å, 4 Cu at 3.16 Å and 4 Ca at 3.43 Å", "Sn1 and Sn2": "4 Cu at 2.66 Å, 4 Sn at 3.16 Å and 4 Ca at 3.61 Å [distorted cuboctahedron]", "Sn3": "3 Cu (1 at 2.51 and 2 at 2.69 Å), 2 Au at 2.69 Å and 4 Ca at 3.35 Å"}, "lowest_mixture_of_other_formulas": [{"formula": "CaCu2Sn2", "space_group": "C2/m", "share_of_atoms": 0.5, "formation_energy_eV_per_atom": -0.338, "structure_is_from": "the Materials Project"}, {"formula": "CaAuSn", "space_group": "Pnma", "share_of_atoms": 0.3, "formation_energy_eV_per_atom": -0.802, "structure_is_from": "the Materials Project"}, {"formula": "Cu", "share_of_atoms": 0.1}, {"formula": "Sn", "share_of_atoms": 0.1}], "energy_above_that_mixture_meV_per_atom": 59}, "structure": {"cell": {"a": 4.475, "c": 10.877}, "sites": [["Ca", "2g", 0, 0.5, 0.2394], ["Cu", "1a", 0, 0, 0], ["Cu", "2g", 0, 0.5, 0.6318], ["Au", "1b", 0.5, 0.5, 0], ["Sn", "1c", 0.5, 0.5, 0.5], ["Sn", "1d", 0, 0, 0.5], ["Sn", "2g", 0, 0.5, 0.8628]], "relaxed_in": "r²SCAN", "before_relaxation": {"source": "a calculated one from the Alexandria database", "space_group": "P-4m2", "cell": {"a": 4.573, "c": 10.798}, "sites": [["Ca", "2g", 0, 0.5, 0.24], ["Cu", "1a", 0, 0, 0], ["Cu", "2g", 0, 0.5, 0.6289], ["Au", "1b", 0.5, 0.5, 0], ["Sn", "1c", 0.5, 0.5, 0.5], ["Sn", "1d", 0, 0, 0.5], ["Sn", "2g", 0, 0.5, 0.8637]]}}, "notes_on_the_results": {"notes": ["No lower state came from starting with parallel spins."]}, "run_times": {"relaxation_and_ground_state": ["The learned potential PET-MAD, first guess at the structure, which DFT may not use (10 atoms): 9 s on 4 vCPUs (AMD EPYC).", "r²SCAN single point, 5 runs (10 atoms): from 12 s (144 k-points, light settings) to 30 s (384 k-points) on 4 vCPUs (AMD EPYC), summing to 1.7 min.", "r²SCAN relaxation (10 atoms, 196 k-points, 4 steps): 9 s on 16 vCPUs (AMD EPYC).", "r²SCAN single point with band energies (10 atoms, 196 k-points, bands at 121 k-points): 16 s on 16 vCPUs (AMD EPYC).", "r²SCAN single point with density of states (10 atoms, 147 k-points, 1,176-point k-mesh for the density of states): 10 s on 16 vCPUs (AMD EPYC).", "r²SCAN+SOC single point with density of states (10 atoms, 147 k-points, 1,176-point k-mesh for the density of states): 58 s on 16 vCPUs (AMD EPYC).", "Together these used 32 vCPU-minutes."]}}